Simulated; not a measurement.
{"formula": "Nb3Ni2Si", "space_group": "Fd-3m", "property": "core-level shift in X-ray photoemission", "of": {"line": "Si 2p", "reference": "silicon, in space group 227"}, "method": {"name": "r²SCAN without spin–orbit coupling, with a core electron lifted to the Fermi level on one atom in a supercell of 24 atoms, and the valence electrons relaxed (ΔSCF). Our own script subtracts the reference crystal's result", "program": "VASP 6.6.1, with our DFT code and pydefect 0.10.1 for a charged supercell's images", "known_error": "In our tests on 43 lines of metals it missed the measured shifts by 0.3 eV on average, and Pd's and Pt's in intermetallics were about 0.6 too high."}, "notes": ["The reference is counted from its valence band's top, so the shift is higher than it would be from its Fermi level, by up to its gap. The reference's hole is corrected for its periodic images, and that is subtracted with it.", "A positive shift is a higher binding energy than the reference's. The initial-state part is from the level's depth in the ground state, and the screening part is positive where the hole is screened less well than in the reference. Satellites, vibrations and surfaces are left out.", "The level's depth is from the crystal's own cell, and the screening part from two runs of the supercell with the same settings, with the hole and without. There the hole's atom is a species of its own, and the others may have softer PAW files.", "The reference was calculated at its measured structure."], "structure": {"origin_choice": 2, "cell": {"a": 11.153}, "sites": [["Nb", "48f", 0.4212, 0.125, 0.125], ["Ni", "32e", 0.2071, 0.2071, 0.2071], ["Si", "16c", 0, 0, 0]], "relaxed_in": "r²SCAN", "starting_structure": "a calculated one from the Materials Project"}, "values": {"binding_energy_from_the_fermi_level_eV": 98.85, "binding_energy_shift_eV": 0.06, "initial_state_part_eV": 0.15, "screening_part_eV": -0.09, "counted_from": "the Fermi level", "reference_counted_from": "the valence band's top"}, "ground_state": {"method": "r²SCAN", "program": "our DFT code", "energy_above_hull_meV_per_atom": 56, "magnetic_order": "none"}, "run_times": {"this_property": ["Our DFT code, r²SCAN DFPT permittivity and Born charges with their ground state (2 atoms, 9×9×9 k-mesh, further k-points of its own for the field's response): 3 s on 4 vCPUs (AMD EPYC).", "pydefect, image-charge correction: 2 s on 4 vCPUs (AMD EPYC).", "Its runs, timed or not, include those on its reference."]}}